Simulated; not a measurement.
{"formula": "Ca6Ag5", "space_group": "Immm", "property": "Bader charges", "method": {"name": "r²SCAN, with Bader's analysis of the density", "program": "our DFT code", "known_error": "In our tests on over 100 crystals, our DFT code's and VASP's mean charges of an element differed by 0.01 e in the median, and by about 0.3 e at most, in perchlorates, where our DFT code's match a calculation with all the electrons."}, "notes": ["Sites are numbered by element in the order of the structure's list, and are given only where an element's atoms differ by 0.05 e or more.", "A Bader charge is not an oxidation state: in a salt it's usually smaller, and in an alloy it also counts how the atoms share the space.", "Our own script averages the atoms' charges, and gives any maximum of the density on a bond between two like atoms of a non-metal or metalloid to those atoms.", "Electrons between the atoms, as in an electride, count as an atom's unless the density has a maximum there."], "structure": {"cell": {"a": 5.239, "b": 7.336, "c": 15.543}, "sites": [["Ca", "4g", 0, 0.2491, 0], ["Ca", "8l", 0, 0.2499, 0.3335], ["Ag", "2b", 0, 0.5, 0.5], ["Ag", "4i", 0, 0, 0.1666], ["Ag", "4j", 0.5, 0, 0.3307]], "relaxed_in": "r²SCAN", "starting_structure": "a calculated one from the Alexandria database"}, "values": {"mean_charges_e": {"Ca": 1.3, "Ag": -1.56}, "charges_of_unlike_sites_e": {"Ag1": -1.73, "Ag2": -1.36, "Ag3": -1.68}, "mean_basin_volumes_Å3": {"Ca": 16.6, "Ag": 39.8}}, "ground_state": {"method": "r²SCAN", "program": "our DFT code", "energy_above_hull_meV_per_atom": 52, "magnetic_order": "none"}, "run_times": {"this_property": ["Our DFT code, r²SCAN single point with Bader charges (11 atoms, 320 k-points): 18 s on 16 vCPUs (AMD EPYC)."]}}